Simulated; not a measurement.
{"formula": "Nd5Co21B4", "space_group": "P6/mmm", "property": "Bader charges", "method": {"name": "r²SCAN, with Bader's analysis of the density", "program": "our DFT code", "known_error": "In our tests on ten compounds of lanthanides with 4f in the core, our DFT code's charge on the lanthanide was 0.03 to 0.08 e higher than VASP's, and no other element's differed by more."}, "notes": ["Sites are numbered by element in the order of the structure's list, and are given only where an element's atoms differ by 0.05 e or more.", "A Bader charge is not an oxidation state: in a salt it's usually smaller, and in an alloy it also counts how the atoms share the space.", "Our own script averages the atoms' charges, and gives any maximum of the density on a bond between two like atoms of a non-metal or metalloid to those atoms.", "Electrons between the atoms, as in an electride, count as an atom's unless the density has a maximum there.", "The remaining notes are on the crystal's structure and ground state.", "Nd is calculated as trivalent, with its 4f electrons held in the core, so their moment and levels are left out. Its PAW file is pslibrary's, regenerated with an added f projector that was set by agreement with VASP.", "r²SCAN puts the magnetic metals Cr, Fe and Co too low in energy beside many of their compounds, so one that has been made can seem unstable, most of all where that element is among its competing phases.", "r²SCAN can give a metal moments that are too large, or that the real one lacks, and can choose the wrong order."], "caution": "The crystal's structure or ground state is in some doubt; see the notes after the results.", "values": {"mean_charges_e": {"Nd": 1.45, "Co": -0.25, "B": -0.52}, "charges_of_unlike_sites_e": {"Co1": -0.2, "Co2": -0.31, "Co3": -0.24, "Co4": -0.24, "Co5": -0.24}, "mean_basin_volumes_Å3": {"Nd": 17.5, "Co": 12.9, "B": 8.4}}, "structure": {"cell": {"a": 5.102, "c": 17.368}, "sites": [["Nd", "1a", 0, 0, 0], ["Nd", "2e", 0, 0, 0.195], ["Nd", "2e", 0, 0, 0.391], ["Co", "2c", "1/3", "2/3", 0], ["Co", "3g", 0.5, 0, 0.5], ["Co", "4h", "1/3", "2/3", 0.3903], ["Co", "6i", 0.5, 0, 0.1119], ["Co", "6i", 0.5, 0, 0.2778], ["B", "4h", "1/3", "2/3", 0.1947]], "relaxed_in": "r²SCAN", "starting_structure": "a measured one from the Crystallography Open Database"}, "ground_state": {"method": "r²SCAN", "program": "our DFT code", "energy_above_hull_meV_per_atom": 70, "magnetic_order_without_4f_moments": "ferromagnetic", "kind_of_order_is_decided_in_this_method": false}, "notes_on_the_results": {"notes": ["The remaining notes are on the crystal's structure and ground state.", "The magnetic order is undecided, since no other order was obtained on this structure.", "A distortion to a lower symmetry shifts atoms by up to 0.03 Å, which is averaged out in the structure that is given."]}, "run_times": {"this_property": ["Our DFT code, r²SCAN single point with Bader charges, with its SCF unconverged (30 atoms, 300 k-points, spin-polarised): 10 min on 16 vCPUs (Intel Xeon).", "Our DFT code, r²SCAN single point with Bader charges (30 atoms, 300 k-points, spin-polarised): 17 min on 32 vCPUs (Intel Xeon).", "Together these used 12 vCPU-hours."]}}